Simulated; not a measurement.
{"formula": "ScVO2(SeO3)2", "space_group": "P2_1/c", "property": "point defect", "of": {"defect": "interstitial Sc"}, "method": {"name": "r²SCAN supercell at one k-point, searched from several starting structures in PBEsol, relaxed in VASP, given its energies by single points in our DFT code, corrected for its size, and set against HSE06's band edges", "program": "VASP 6.6.1 for the supercells' structures, with our DFT code for their energies, our DFT code for the band edges and the permittivity, and pydefect 0.10.1 for the correction", "known_error": "This sort of defect wasn't checked systematically, but donors' levels deeper than 0.1 eV were 0.4 eV from measured ones on average, and anion vacancies' 0.6 eV; formation energies were 0.5 eV off for Schottky and Frenkel pairs, nearly all in halides, and a like calculation of neutral oxygen vacancies was 0.8 eV off. All those tests but the oxygen vacancies' had VASP's energies for the supercells, and not our DFT code's. The cells weren't relaxed again in our DFT code, which would usually change the energies only slightly. A capture's relaxation and emission peak are more sensitive to that."}, "notes": ["The remaining notes are on the crystal's structure and ground state.", "A real form can lie above another if it is made at high pressure or temperature. DFT can also misrank two forms, as r²SCAN puts rutile above anatase, and hcp Co above bcc.", "In our tests on thirteen oxides of pentavalent V, the gap in r²SCAN was from 13% narrower than the measured one to 30% wider, and more often wider."], "caution": "Some of these results are doubtful; see the notes after them.", "values": {"host_band_gap_eV": 3.96, "stable_charges": [3, 2, 1, 0], "further_charges_may_be_stable": true, "transition_levels": [{"charges": "+3/+2", "above_valence_band_eV": 1.95, "below_conduction_band_eV": 2.01}, {"charges": "+2/+1", "above_valence_band_eV": 2.17, "below_conduction_band_eV": 1.79}, {"charges": "+1/0", "above_valence_band_eV": 2.36, "below_conduction_band_eV": 1.6}], "formation_energy_with_fermi_level_at_valence_band_top_eV": {"+3": -2.23, "+2": -0.28, "+1": 1.89, "0": 4.25}, "formation_energy_with_fermi_level_in_mid_gap_eV": 3.68, "growth_for_these_energies": {"favours_the_defect": "most", "chemical_potentials_from_elements_at_0_K_eV": {"Sc": -8.51}, "in_equilibrium_with": ["elemental Se", "solid Sc₂(SeO₃)₃ from the Materials Project", "solid ScV₃O₉ from Alexandria"]}, "opposite_growth": {"chemical_potentials_from_elements_at_0_K_eV": {"Sc": -8.62}, "in_equilibrium_with": ["O₂ gas at 1000 K and 1 bar", "elemental Se", "solid V₂O₃(SeO₃)₂ from the Materials Project"], "adds_to_formation_energy_eV": 0.11}, "unpaired_electrons": {"+3": 0, "+2": 1, "+1": null, "0": 1}, "capture_of_a_carrier": {"charge_before": 3, "captures": "electron", "zero_phonon_line_eV": 2.01, "relaxation_energy_eV": null, "mean_phonon_energy_meV": null, "huang_rhys_factor": null, "classical_barrier_to_nonradiative_capture_eV": null, "emission_peak_if_radiative_eV": null, "emission_width_at_300_K_eV": null}}, "structure": {"cell": {"a": 6.621, "b": 15.919, "c": 6.683, "beta": 92.87}, "sites": [["Sc", "4e", 0.0584, 0.1983, 0.3555], ["V", "4e", 0.3314, 0.0166, 0.3152], ["Se", "4e", 0.0417, 0.1049, 0.851], ["Se", "4e", 0.4338, 0.684, 0.9731], ["O", "4e", 0.0247, 0.1766, 0.0361], ["O", "4e", 0.07, 0.1818, 0.6776], ["O", "4e", 0.1205, 0.0688, 0.3676], ["O", "4e", 0.2088, 0.5809, 0.6926], ["O", "4e", 0.2511, 0.6836, 0.1374], ["O", "4e", 0.37, 0.2177, 0.3828], ["O", "4e", 0.4242, 0.0618, 0.1301], ["O", "4e", 0.4956, 0.5723, 0.9694]], "relaxed_in": "r²SCAN", "starting_structure": "a measured one from the Crystallography Open Database"}, "ground_state": {"method": "r²SCAN", "program": "our DFT code", "energy_above_hull_meV_per_atom": 7, "magnetic_order": "none"}, "notes_on_the_results": {"notes": ["Charges from +3 to −1 were calculated, in a supercell of 96 atoms whose images lie 9.2 Å apart. There, at one mean-value k-point, away from Γ, VASP relaxed a range of defect structures with PBEsol, and then, with r²SCAN, the best at each charge that the defect held. A relaxation stops, often at its first step in the second functional, once it is predicted to gain under 4 meV more in the first or 8 meV in the second, and that gain is counted. One that runs out of steps may have up to 50 meV left. The size correction (after Kumagai and Oba) uses a static permittivity of 7.0 to 10.4 by axis.", "Aligned by the mean electrostatic potential, HSE06's valence-band top lies 0.57 eV below r²SCAN's, and its conduction-band bottom 0.64 eV above r²SCAN's, whose gap is 2.75 eV with the supercell's settings. Unless it is said below, a deep level stays put while those edges move, so its depth changes by that edge's shift.", "The formation energies and levels are from single points in our DFT code with r²SCAN, at the same k-point, on the structures that VASP relaxed: the perfect cell's and the defect's at charges of +3, +2, +1, 0 and −1. The elements' energies are our DFT code's too, as the chemical potentials are. The structures, the spins, the orbitals that decide which states count and the relaxation that follows a capture are VASP's. So are r²SCAN's own gap and band edges above, and the energy by which the perfect crystal traps a carrier, which therefore compares only roughly with the energies here. The further structures were compared by VASP's energies too.", "At a charge of +3, it has 6 O at 1.99 to 2.29 Å, and one O atom has moved 1.3 Å towards it. At a charge of +2, with one unpaired electron and 84% of the atoms' spin on one V, it has 6 O at 1.91 to 2.30 Å, and one O atom has moved 1.3 Å towards it. At a charge of +1, with two unpaired electrons and 73% of the atoms' spin on one V and one Se, it has 5 O at 1.98 to 2.25 Å, and one O atom has moved 1.2 Å towards it. At a charge of 0, with one unpaired electron and 82% of the atoms' spin on one V, it has 5 O at 2.01 to 2.25 Å, and one O atom has moved 1.2 Å towards it. At a charge of −1, with two unpaired electrons and 74% of the atoms' spin on two V, it has 5 O at 2.05 to 2.23 Å, and one O atom has moved 1.3 Å towards it.", "From its element at 0 K, whatever else that would form, it costs 8.51 eV less.", "At a charge of +3 the defect can capture an electron from the conduction-band bottom, which frees 2.01 eV. The energy that the atoms then give to phonons is uncertain, since before they move the captured carrier may lie partly in a band, so it isn't given, and nor is what follows from it. Any error in HSE06's gap passes into these energies. The electron is taken from its band's edge, though by this method it first traps itself in this crystal, by 0.82 eV, which would lower the zero-phonon line by as much.", "Where Sc has a partly filled d or f shell, its levels are less sure, since r²SCAN misplaces such a shell. The spin isn't settled, since with no unpaired electrons the charge of +1 lies only about 0.02 eV higher than with two. Its structures include those of a second search, for the crystal's doping limits, which chooses its own starting structures and charges. That search found the best at a charge of +2. Each of those new best structures, as PBEsol had it, was also relaxed at the charges beside its own, which gave no clearly lower state in which the defect holds its charge. Such a structure was kept in place of the first search's only if r²SCAN put it over 0.05 eV lower, both with and without the size correction and the band edges' moves.", "At a charge of −1, but for the move of the conduction-band bottom to HSE06's, electrons are bound hardly more deeply than in the perfect crystal, if at all, and may lie on the host. So that charge isn't counted. Whether a charge more negative than 0 is stable isn't known, since that turns on an energy that this method can't give.", "These numbers aren't settled, and are only for information. With the Fermi level at the valence-band top, the formation energy came out at 7.27 eV at a charge of −1. Counted from the valence-band top, the runs put the level (0/−1) at 3.02 eV.", "O₂ is taken as no richer than at 1000 K and 1 bar, and all else is at 0 K. With the Fermi level less than 0.74 eV above the valence-band top its energy is below zero, so it would form until it had pushed the Fermi level back.", "The size correction reaches 1.9 eV, so the energy at a charge of +3 is less sure. The charges +2 and +1 are stable by 0.11 eV at most, which is within this method's error, so they may not all be stable. Each charge's spin was chosen at a k-point that splits degenerate levels, and in PBEsol unless another came close there, so a higher one may be the true one. Only its likeliest places were calculated, so a lower one may have been missed. Only the nearest neighbours are listed, so longer bonds may be left out. In such a compound of V, HSE06's gap may be too wide as well as too narrow, and the levels' depths err with it. The edges' error also passes into the formation energies of charged states, and of those with a shallow or localised carrier.", "The remaining notes are on the crystal's structure and ground state.", "The crystal lies 7 meV per atom above another structure of this formula, a measured one (COD 4336278) in space group P2_1/c too but with its atoms arranged differently."]}, "run_times": {"this_property": ["Our DFT code, r²SCAN single point (48 atoms, 16 k-points): 14 s on 16 vCPUs (AMD EPYC).", "Our DFT code, HSE06 single point with band energies (48 atoms, 16 k-points, bands at 1 k-point): 7.8 min on 32 vCPUs (AMD EPYC).", "Our DFT code, r²SCAN single point with band energies (48 atoms, 30 k-points, bands at 4 k-points): 20 s on 16 vCPUs (AMD EPYC).", "Our DFT code, r²SCAN DFPT Γ-point phonons, permittivity and Born charges with their ground state (48 atoms, 24 k-points, further k-points of its own for the field's response): 5.2 min on 16 vCPUs (AMD EPYC).", "pydefect, finite-size charge corrections, 25 runs: 2 to 4 s each on 4 vCPUs, summing to 76 s.", "Our DFT code, r²SCAN single point, 6 runs (1 k-point): from 84 s (96 atoms) to 4.9 min (97 atoms, spin-polarised, charged cell) on 4 vCPUs (Intel Xeon), summing to 18 min.", "A calculation may also rest on runs that weren't added for it.", "Its runs, timed or not, include those on the perfect crystal, and any on an element, but not those behind its hull of competing phases."]}}